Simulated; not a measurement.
{"kind": "a ferroelectric domain wall's energy and its barrier to moving", "material": "GaN", "phase": "wurtzite (P6₃mc), whose non-polar parent has flat hexagonal layers. That phase is assumed, and needn't be the stable one, nor switch in practice", "condition": "a bulk crystal strained across its polar axis, by −1% in both directions, with c relaxed, as in a film", "wall": "180° wall on (11-20), the armchair inversion boundary", "method": "Plane-wave PAW DFT at 0 K, with no applied field and no zero-point energy, in our DFT code, whose builds are named with the runs below. The main method is r²SCAN+rVV10, on whose forces the structures were relaxed. The periodic cell has 60 sites and two walls, and is 24 Å long. Its first two vectors are the single domain's, and its third was free, under that domain's own stress, so that the energies are enthalpies. The two domains were joined at a plane and relaxed, from 3 starts. The learned potential PET-MAD then relaxed 15 shaken or shifted copies of one wall, and found no other low form that passed our tests. The step is a climbing elastic band of 7 images, on which one wall moves by 1.57 Å to its next like place, everywhere at once. PET-MAD relaxed 4 starting paths, and DFT 2 of them, with steps that the potential proposed. All that was done again in r²SCAN and PBEsol, each from its own relaxed crystal. The values in LDA and HSE06 are single points on the main method's structures, stretched to each one's own lattice, which tend to agree better than separate relaxations would. Our DFT code's energies are on a 4×4×1 k-mesh through Γ, where the relaxations had it shifted, at a cutoff of 540 eV (510 in HSE06). Its search for lower electronic states was on for each of those points, which were closed shells, without spin. A real wall moves far more easily, by small nuclei and with the help of heat.", "numerical_checks": "In a few early wurtzites and PbTiO₃, VASP's wall energies and barriers on the same structures lay within 3% of these. In 19 walls a search three times as wide changed no energy by over 0.1%, and lowered no barrier by over 3.4 mJ/m² (7%). In short cells of 17 wurtzites and PbTiO₃ the RPA's wall energies lay 3 to 14% over r²SCAN's, and its barriers within 9%. In AgI, CuI and CuBr its energies were 25 to 290% higher, and its barriers up to 41%. In nine fluorites its energies lay within 3%, but for the Pbca wall's, which were about 10 mJ/m² (35 to 71%) lower, and its barriers were up to 54% higher. In longer cells GaN's values moved by under 1%, and the energy and barrier of PbTiO₃'s 90° wall by 1.5 and 11%.", "series": ["The 180° wall on (11-20), the armchair inversion boundary, in bulk GaN that is strained across its polar axis, changing the biaxial strain"], "lab_check": "No measured barrier or binding energy was found, nor any directly measured wall energy, so those are unchecked. The main method met five of six marks on walls' structure and gap, which were set beforehand. At GaN's (10-10) wall one domain's Ga layers lie 7.5 pm along c from the other's N layers, against a measured 8 ± 1 (7% less), and the wall expands by 4.7 pm, against 0 ± 4, which is the miss (1.7% of the planes' spacing; Labat et al., doi:10.1021/acsnano.5b03857). That plane is lower than (11-20), as is seen. The gap there is unchanged within 0.4%, where luminescence suggests a fall of 0.55% (arXiv:1607.04036). That met its mark only barely, so small changes of a gap shouldn't be trusted. In GaN with 31% Sc, the steps between facing columns are 2% larger for the metals, and 15% smaller for N, than those imaged in a film that its authors modelled at that share (arXiv:2312.08645).", "wall_energy_mJ_per_m2": {"r²SCAN+rVV10": 423.8, "r²SCAN": 398.1, "PBEsol": 395.2, "LDA": 431.5, "HSE06": 384.6}, "barrier_to_one_step_mJ_per_m2": {"r²SCAN+rVV10": 343.5, "r²SCAN": 340.5, "PBEsol": 329.5, "LDA": 351.3, "HSE06": 342.1}, "agreement": "The methods agree on the sign of the wall's energy, and span 11% of the largest value. The methods agree on the sign of the barrier, and span 6% of the largest value.", "frame": "The wall lies in the xy plane, with the domain A above it and B below, and a step moves it upwards, so that B grows. From the non-polar parent, A's cations are shifted against its anions towards +x, and B's towards −x, and at a 90° wall both towards +z as well. A row is a line of atoms along x.", "in_r²SCAN+rVV10": {"single_domain": {"lattice_Å": {"a": 3.145, "c": 5.2}, "tensile_stress_GPa": {"a": -4.7, "c": 0.0}, "change_of_polarisation_as_the_wall_passes_by_Berry_phases_µC_per_cm2": 276.6}, "expansion_across_the_wall_pm": 5, "offset_of_A's_cation_lattice_from_B's_along_x_and_y_pm": [73, 0], "rows_across_the_wall": {"columns": "element, height above the wall (Å), shift along x (Å) from the middle of its three anions in the basal plane and the two along c", "rows": ["Ga -5.5 -0.654", "Ga -5.5 -0.654", "Ga -3.9 -0.656", "Ga -3.9 -0.656", "Ga -2.4 -0.659", "Ga -2.4 -0.659", "Ga -0.8 -0.517", "Ga -0.8 -0.517", "Ga 0.8 0.517", "Ga 0.8 0.517", "Ga 2.4 0.659", "Ga 2.4 0.659", "Ga 3.9 0.656", "Ga 3.9 0.656", "Ga 5.5 0.654", "Ga 5.5 0.654"]}, "bonds_and_charges": {"about": "An ion's neighbours are the counter-ions within 1.27 times the mean of its three shortest bonds.", "in_a_domain": {"Ga": {"ions_by_number_of_neighbours": {"4": 2}, "shortest_mean_longest_bond_Å": [1.93, 1.934, 1.945], "least_and_most_Bader_charge": [1.67, 1.67]}, "N": {"least_and_most_Bader_charge": [-1.67, -1.67]}}, "within_2.9_Å_of_the_wall": {"Ga": {"ions_by_number_of_neighbours": {"4": 8}, "shortest_mean_longest_bond_Å": [1.892, 1.927, 1.972], "least_and_most_Bader_charge": [1.68, 1.68]}, "N": {"least_and_most_Bader_charge": [-1.69, -1.67]}}, "the_same_at_the_top_of_the_step": {"Ga": {"ions_by_number_of_neighbours": {"3": 1, "4": 7}, "shortest_mean_longest_bond_Å": [1.872, 1.922, 2.045], "least_and_most_Bader_charge": [1.65, 1.7]}, "N": {"least_and_most_Bader_charge": [-1.71, -1.67]}}}, "step": {"wall's_area_in_the_cell_Å2": 28.3, "images'_energies_meV": [0, 313, 607, 547, 539, 608, 392, 73, 0], "share_of_the_step's_dipole_by_formal_charges": [0.0, 0.15, 0.34, 0.45, 0.54, 0.66, 0.82, 0.94, 1.0], "furthest_move": "Ga, by 0.70 Å", "order": "The cell's 2 moving rows go one after another.", "field_that_would_tilt_every_image_below_the_start_to_first_order_MV_per_cm": 27.0}}, "in_r²SCAN": {"lattice_Å": {"a": 3.152, "c": 5.209}, "tensile_stress_GPa": {"a": -4.7, "c": 0.0}, "change_of_polarisation_as_the_wall_passes_by_Berry_phases_µC_per_cm2": 275.1}, "in_PBEsol": {"lattice_Å": {"a": 3.151, "c": 5.211}, "tensile_stress_GPa": {"a": -4.4, "c": 0.0}, "change_of_polarisation_as_the_wall_passes_by_Berry_phases_µC_per_cm2": 275.6}, "band_edges": {"about": "On the k-mesh, with the potentials lined up in the middles of the domains.", "r²SCAN+rVV10": {"gap_of_a_single_domain_eV": 2.411, "gap_of_the_cell_with_walls_eV": 2.486, "shifts_of_its_valence_and_conduction_edges_eV": [-0.02, 0.05]}, "HSE06": {"gap_of_a_single_domain_eV": 3.276, "gap_of_the_cell_with_walls_eV": 3.356, "shifts_of_its_valence_and_conduction_edges_eV": [-0.03, 0.05]}}, "structure_in_r²SCAN+rVV10": {"about": "The atoms within 5.5 Å of the plane where the domains were joined, in Å.", "cell": [[5.2, 0.0, 0.0], [0.0, 5.448, 0.0], [-0.002, 2.723, 23.699]], "atoms": ["Ga -0.452 1.727 -3.957", "Ga 2.148 3.541 -3.957", "N 0.203 3.542 -3.955", "N 2.803 1.726 -3.955", "Ga -0.453 4.454 -2.380", "Ga 2.146 0.814 -2.380", "N 0.209 0.813 -2.386", "N 2.809 4.455 -2.386", "Ga -0.430 1.749 -0.841", "Ga 2.170 3.518 -0.841", "N 0.198 3.535 -0.836", "N 2.798 1.733 -0.836", "Ga 0.262 4.473 0.848", "Ga 2.862 0.794 0.848", "N -0.366 0.811 0.844", "N 2.234 4.457 0.844", "Ga 0.286 1.730 2.387", "Ga 2.886 3.538 2.387", "N -0.377 3.536 2.393", "N 2.223 1.731 2.393", "Ga 0.284 4.451 3.965", "Ga 2.884 0.817 3.965", "N -0.371 0.818 3.962", "N 2.228 4.449 3.962"]}, "run_times": ["r²SCAN+rVV10 relaxation of the unit cell in our DFT code, with starts or steps proposed by the learned potential PET-MAD, and its Berry phases, 2 runs (4 atoms): 25 to 26 s each on 8 vCPUs (AMD EPYC).", "r²SCAN+rVV10 relaxations and elastic bands of a clean wall in our DFT code, with starts or steps proposed by the learned potential PET-MAD (60 atoms): 820 s on 8 vCPUs (AMD EPYC).", "r²SCAN+rVV10 single points in our DFT code, with a search for lower electronic states (60 atoms): 67 s on 8 vCPUs (AMD EPYC).", "LDA relaxation of the unit cell in our DFT code, with starts or steps proposed by the learned potential PET-MAD, and its Berry phases, 2 runs (4 atoms): 28 to 38 s each on 8 vCPUs (AMD EPYC).", "LDA single points in our DFT code, with a search for lower electronic states (60 atoms): 48 s on 8 vCPUs (AMD EPYC).", "HSE06 relaxation of the unit cell in our DFT code, with starts or steps proposed by the learned potential PET-MAD, 2 runs (4 atoms): 26 to 28 s each on 8 vCPUs (AMD EPYC).", "HSE06 single points in our DFT code, with a search for lower electronic states (60 atoms): 32 s on one H200.", "r²SCAN relaxation of the unit cell in our DFT code, with starts or steps proposed by the learned potential PET-MAD, and its Berry phases, 2 runs (4 atoms): 25 to 42 s each on 8 vCPUs (AMD EPYC).", "r²SCAN relaxations and elastic bands of a clean wall in our DFT code, with starts or steps proposed by the learned potential PET-MAD (60 atoms): 525 s on 8 vCPUs (AMD EPYC).", "r²SCAN single points in our DFT code, with a search for lower electronic states (60 atoms): 58 s on 8 vCPUs (AMD EPYC).", "PBEsol relaxation of the unit cell in our DFT code, with starts or steps proposed by the learned potential PET-MAD, and its Berry phases, 2 runs (4 atoms): 22 to 41 s each on 8 vCPUs (AMD EPYC).", "PBEsol relaxations and elastic bands of a clean wall in our DFT code, with starts or steps proposed by the learned potential PET-MAD (60 atoms): 629 s on 8 vCPUs (AMD EPYC).", "PBEsol single points in our DFT code, with a search for lower electronic states (60 atoms): 59 s on 8 vCPUs (AMD EPYC)."]}